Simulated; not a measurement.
{"material": "amorphous Ti₇₇Ta₁₃Bi₅Ga₅ oxide", "family": "optical oxide films and glasses", "design": {"base": "Ti", "second": "Ta", "second_percent": 13, "third": "Bi", "third_percent": 5, "fourth": "Ga", "fourth_percent": 5}, "nominal_atomic_percent": {"Bi": 1.66, "Ga": 1.66, "O": 66.83, "Ta": 4.31, "Ti": 25.54}, "method": "The learned potential PET-MAD-S 1.6 cooled 6 melts of about 100 atoms (starting temperature 3000 to 3300 K) at 66 to 72 K/ps, with its pressure corrected to DFT's, to 45% of their starting temperature, and then to 300 K in a few ps. r²SCAN+rVV10 then relaxed each glass's atoms and volume at 0 K. Springs kept the hot anions from pairing. So fast a quench leaves more disorder than a real glass has, and the composition may really crystallise or unmix. VASP then calculated the cells in r²SCAN+rVV10 at one k-point, without spin. A cell counts as relaxed if no force is over 0.15 eV/Å. A learned potential proposes how the ions follow a strain or a field, and directions in which it slides are pinned. That can leave one cell's modulus a fifth too high. The moduli are Voigt's averages, an upper bound. Neighbours are counted within 1.32 times the cation's usual distance to its three nearest anions, and their means are over the cations. The mean bond length averages each kind of bond's median. The formation energy is from the elements' crystals and molecules, whose runs had their own cutoff and k-meshes, with no correction. The electrons' responses are plain r²SCAN's. The spectrum is of independent electrons on a finer mesh, with the empty bands raised by HSE06's shift. Tauc's line is fitted where α is 30,000 to 200,000 per cm, and no gap is given where it ends well below the cells' lowest transitions. The index is at 633 nm, from ε∞ in a finite field, with that spectrum's dispersion.", "check_against_measurements": {"summary": "Against measurements on dense films and bulk glasses of oxides and oxynitrides, this method's mean error, and its root-mean-square error in a change, were: density 1% low and 5% (45 cases); Young's modulus 18% low and 21% (29 cases); index 1% high and 3% (34 cases); dielectric constant κ 3% low and 37% (76 cases); Tauc gap 13% low and 23% (31 cases, and 1 with no value). Over amorphous materials of all sorts, they were 1% high and 2% for 50 bond lengths, and 1% high and 13% for 53 coordination numbers. No formation energy or thermal conductivity was compared.", "properties": {"density": {"bar": "met", "least_change_taken_as_resolved": "12%"}, "Young's modulus": {"bar": "missed, with an error in a change of 21% (23% among films), against a bar of 11% and 64% for predicting no change", "least_change_taken_as_resolved": "26%"}, "refractive index": {"bar": "missed, with an error in a change of 4.1% among films, against a bar of 3.5% and 19% for predicting no change", "least_change_taken_as_resolved": "7%"}, "dielectric constant κ": {"bar": "missed, with an error in a change of 37% (45% among films), against a bar of 15% and 90% for predicting no change", "least_change_taken_as_resolved": "57%"}, "Tauc gap": {"bar": "missed, with an error in a change of 23%, against a bar of 9% and 39% for predicting no change", "least_change_taken_as_resolved": "26%"}, "mean bond length": {"bar": "missed, with an error in a change of 2.7% among films, against a bar of 2% and 22% for predicting no change", "least_change_taken_as_resolved": "4%"}, "mean coordination number": {"bar": "missed, with an error in a change of 13% (15% among films), against a bar of 10% and 69% for predicting no change", "least_change_taken_as_resolved": "17%"}}}, "density_g_per_cm3": {"mean": 4.928, "standard_error": 0.086, "cells": 6}, "youngs_modulus_gpa": {"mean": 110.027, "standard_error": 4.196, "cells": 6}, "refractive_index": {"mean": 2.363, "standard_error": 0.019, "cells": 4}, "static_dielectric_constant": {"mean": 27.099, "standard_error": 1.022, "cells": 4}, "tauc_gap_ev": {"mean": 4.035, "standard_error": 0.036, "cells": 4}, "mean_coordination": {"mean": 5.595, "standard_error": 0.072, "cells": 6}, "mean_bond_length_angstrom": {"mean": 1.961, "standard_error": 0.006, "cells": 6}, "formation_energy_ev_per_atom": {"mean": -3.116, "standard_error": 0.013, "cells": 6}, "reuss_lower_bound_on_youngs_modulus_gpa": 97.874, "neighbours": {"Bi": {"O": {"number": 6.3, "median_distance_angstrom": 2.361}}, "Ga": {"O": {"number": 4.9, "median_distance_angstrom": 1.901}}, "O": {"Bi": {"number": 0.156, "median_distance_angstrom": 2.361}, "Ga": {"number": 0.122, "median_distance_angstrom": 1.901}, "Ta": {"number": 0.372, "median_distance_angstrom": 1.969}, "Ti": {"number": 2.127, "median_distance_angstrom": 1.934}}, "Ta": {"O": {"number": 5.769, "median_distance_angstrom": 1.969}}, "Ti": {"O": {"number": 5.565, "median_distance_angstrom": 1.934}}}, "spectrum": {"note": "Near and below the gap it includes the defect states that so fast a quench leaves.", "photon_energy_ev": [3.0, 3.5, 4.0, 4.5, 5.0, 5.5, 6.0, 6.5, 7.0], "epsilon_2": [0.0, 0.0, 0.051, 1.071, 3.918, 6.121, 6.707, 6.506, 6.261]}, "notes_on_the_results": {"remarks": ["HSE06's highest filled and lowest empty levels at Γ, which may be a defect's, lie 3.70, 4.22, 3.66, 3.92 eV apart in the cells. It puts the six levels on each side of the gap 1.15 eV further apart, on average, than r²SCAN does.", "Tauc's line is fitted to the cells' mean r²SCAN spectrum of independent electrons, raised by that much, where α is 30,000 to 200,000 cm⁻¹. α first reaches 10,000 cm⁻¹ at 4.15 eV and 100,000 cm⁻¹ at 4.60 eV.", "The cells' own indices are 2.356, 2.311, 2.388, 2.397, and those cells' mean density is 4.993 g/cm³."]}, "run_times": ["melt and quench on the learned potential PET-MAD-S 1.6 (with VASP's single points, to correct its pressure), 6 runs (97 to 103 atoms): 7,560 to 10,864 s each on 4 vCPUs (AMD EPYC).", "r²SCAN+rVV10 relaxation in VASP, 6 runs (97 to 103 atoms): 435 to 2,698 s each on 16 vCPUs (AMD EPYC, Intel Xeon).", "r²SCAN response to a field in VASP, 4 runs (99 to 103 atoms): 1,621 to 2,320 s each on 16 vCPUs (AMD EPYC).", "r²SCAN response to a field in VASP (again, by damped steps, as the Born charges had missed their sum rule), 2 runs (99 to 103 atoms): 2,495 to 3,866 s each on 16 vCPUs (AMD EPYC, Intel Xeon).", "r²SCAN+rVV10 force constants in VASP, 4 runs (99 to 103 atoms): 944 to 4,418 s each on 16 vCPUs (AMD EPYC, Intel Xeon).", "r²SCAN+rVV10 elastic constants in VASP, 6 runs (97 to 103 atoms): 1,710 to 2,871 s each on 16 vCPUs (AMD EPYC, Intel Xeon).", "HSE06 levels in VASP, 4 runs (99 to 103 atoms): 256 to 442 s each on 16 vCPUs (AMD EPYC, Intel Xeon).", "r²SCAN optical spectrum in VASP, 4 runs (99 to 103 atoms): 621 to 1,063 s each on 16 vCPUs (AMD EPYC, Intel Xeon)."]}